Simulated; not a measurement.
{"formula": "CuC8H16S4I", "space_group": "I4", "property": "spin–orbit splittings at the band edges", "method": {"name": "r²SCAN with spin–orbit coupling", "program": "dft", "known_error": "In our tests on 11 semiconductors with no atom heavier than tellurium, r²SCAN's split-off energies were typically 5% under the measured ones (in Carrier and Wei, arXiv:cond-mat/0403409), while its gaps are usually too narrow, and its spin splittings have had only one test against measurement (Sakano et al., arXiv:1205.3005)."}, "notes": ["The bands, and so the gap, were made self-consistent with spin–orbit coupling, with no atom moved.", "Coordinates of k are in the reciprocal axes of the conventional cell.", "The remaining notes are on the crystal's structure and ground state.", "r²SCAN binds monovalent Cu in halides too weakly against divalent Cu and the metal, by 0.3 to 0.5 eV for each Cu atom in our tests against measurement. So it makes the real CuCl, CuBr and CuI unstable, and halides with less Cu too stable.", "r²SCAN+rVV10 puts Cu's and Ag's filled d levels too high, so such a compound's gap is typically 0.6 to 1.1 eV too narrow, and can close."], "values": {"r²SCAN_gap_without_the_coupling_eV": 2.64, "r²SCAN_gap_with_the_coupling_eV": 2.63, "valence_top_at": "near k = (0.33, 0.58, 0.08)", "conduction_bottom_at": "near k = (0, 0, 0.46)", "valence_spin_splitting_meV": 6, "valence_spin_splitting_coefficient_α_eV_Å": "under 0.05", "conduction_spin_splitting_meV": 2}, "structure": {"cell": {"a": 8.807, "c": 8.234}, "sites": [["Cu", "2a", 0, 0, -0.0121], ["C", "8c", 0.1097, 0.3145, 0.7823], ["C", "8c", 0.1836, 0.7939, 0.7209], ["H", "8c", 0.0776, 0.3869, 0.6802], ["H", "8c", 0.1169, 0.8539, 0.6291], ["H", "8c", 0.115, 0.6742, 0.3668], ["H", "8c", 0.1897, 0.2696, 0.1685], ["S", "8c", 0.0608, 0.7419, 0.8891], ["I", "2a", 0, 0, 0.3061]], "relaxed_in": "r²SCAN+rVV10", "starting_structure": "a measured one from the Crystallography Open Database"}, "ground_state": {"method": "r²SCAN+rVV10", "program": "dft", "energy_above_hull_meV_per_atom": 68, "magnetic_order": "none"}, "notes_on_the_results": {"notes": ["Without the coupling, neither edge is a threefold level that lies clear of the other bands, so no split-off energy is given.", "Spins at the valence edge: the band's two branches lie 6.2 meV apart. The edge lies 0.147 Å⁻¹ from the zone-boundary point k = (0.5, 0.5, 0), where time reversal makes them meet, and 1.2 meV higher than the band there. Near that point they have no splitting that is linear in k, or one with a coefficient under 0.05 eV Å. The fit gives about 0.030, which is too small to be resolved here.", "Spins at the conduction edge: the band's two branches lie 2.4 meV apart. The edge is a valley away from the k-points at which time reversal makes them meet, so it has no linear coefficient."]}, "run_times": {"this_property": ["r²SCAN single point (30 atoms, 3×3×3 k-mesh): 10 s on 4 vCPUs (AMD EPYC).", "r²SCAN single point (30 atoms, 108 k-points): 8 s on 16 vCPUs (AMD EPYC).", "r²SCAN single point with band energies, 3 runs (30 atoms, 3×3×3 k-mesh): from 10 s (bands at 45 k-points) to 14 s (bands at 55 k-points) on 16 vCPUs (AMD EPYC), summing to 35 s.", "r²SCAN+SOC single point with band energies (30 atoms, 3×3×3 k-mesh, with a search for the band edges over many further k-points): 36 s on 16 vCPUs (AMD EPYC).", "Together these used 22 vCPU-minutes."]}}